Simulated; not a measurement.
{"formula": "Na2BaSnS4", "space_group": "I-42m", "property": "spin–orbit splittings at the band edges", "method": {"name": "r²SCAN with spin–orbit coupling", "program": "dft", "known_error": "In our tests on 11 semiconductors with no atom heavier than tellurium, r²SCAN's split-off energies were typically 5% under the measured ones (in Carrier and Wei, arXiv:cond-mat/0403409), while its gaps are usually too narrow, and its spin splittings have had only one test against measurement (Sakano et al., arXiv:1205.3005)."}, "notes": ["The bands, and so the gap, were made self-consistent with spin–orbit coupling, with no atom moved.", "Coordinates of k are in the reciprocal axes of the conventional cell.", "The remaining notes are on the crystal's structure and ground state.", "The gap in r²SCAN+rVV10 is typically 20 to 30% too narrow, by our tests."], "caution": "The crystal's structure or ground state is in some doubt; see the notes after the results.", "structure": {"cell": {"a": 7.229, "c": 7.995}, "sites": [["Na", "4d", 0, 0.5, 0.25], ["Ba", "2a", 0, 0, 0], ["Sn", "2b", 0, 0, 0.5], ["S", "8i", 0.1947, 0.1947, 0.3325]], "relaxed_in": "r²SCAN+rVV10", "starting_structure": "a calculated one, made by putting other elements into a structure from the Materials Project or the Crystallography Open Database and relaxing it with the learned potential PET-OMat"}, "values": {"r²SCAN_gap_without_the_coupling_eV": 3.07, "r²SCAN_gap_with_the_coupling_eV": 3.07, "valence_top_at": "zone-boundary point k = (0, 0, 1)", "conduction_bottom_at": "Γ", "valence_spin_splitting_meV": 0, "valence_spin_splitting_coefficient_α_eV_Å": "under 0.05", "conduction_spin_splitting_meV": 0, "conduction_spin_splitting_coefficient_α_eV_Å": "under 0.05"}, "measured": ["Measured on Na2BaSnS4 (tetragonal, I-42d): band gap 3.27 eV (single crystal).", "Measured on BaNa2SnS4 (I-42d): band gap 3.27 eV (powder)."], "ground_state": {"method": "r²SCAN+rVV10", "program": "dft", "energy_above_hull_meV_per_atom": 13, "magnetic_order": "none"}, "notes_on_the_results": {"notes": ["Without the coupling, the valence edge at the zone-boundary point k = (0, 0, 1) has three levels within 246 meV. With it, the second pair of levels there lies 234 meV lower than the first, and the third 261 meV lower. The closest fit to one threefold level has a split-off energy of 38 meV. That doesn't count as a value, since unrelated levels can fit so small an energy by chance.", "Without the coupling, the conduction edge isn't a threefold level that lies clear of the other bands, so it gets no split-off energy.", "Spins at the valence edge: the band's two branches lie within 1 meV of each other. Near the zone-boundary point k = (0, 0, 1) they have no splitting that is linear in k, or one with a coefficient under 0.05 eV Å. The fit gives about 0.009, which is too small to be resolved here.", "Spins at the conduction edge: the band's two branches lie within 1 meV of each other. Near Γ they have no splitting that is linear in k, or one with a coefficient under 0.05 eV Å. The fit gives about 0.008, which is too small to be resolved here.", "The remaining notes are on the crystal's structure and ground state.", "The crystal lies 13 meV per atom above another structure of this formula, one from our own calculations in space group I-42d."]}, "run_times": {"this_property": ["r²SCAN single point, 2 runs (8 atoms): 6 s (75 k-points) and 12 s (192 k-points) on 4 vCPUs (Intel Xeon).", "r²SCAN single point with band energies, 2 runs (8 atoms, 75 k-points): 7 s (bands at 6 k-points) and 12 s (bands at 36 k-points) on 4 vCPUs (Intel Xeon).", "r²SCAN+SOC single point with band energies (8 atoms, 75 k-points, with a search for the band edges over many further k-points): 15 s on 16 vCPUs (AMD EPYC).", "Together these used 6.5 vCPU-minutes."]}}